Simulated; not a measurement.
{"formula": "Hf2NiAl3", "space_group": "P6_3/mmc", "property": "Bader charges", "method": {"name": "r²SCAN, with Bader's analysis of the density", "program": "our DFT code", "known_error": "In our tests on over 100 crystals, our DFT code's and VASP's mean charges of an element differed by 0.01 e in the median, and by about 0.3 e at most, in perchlorates, where our DFT code's match a calculation with all the electrons."}, "notes": ["A Bader charge is not an oxidation state: in a salt it's usually smaller, and in an alloy it also counts how the atoms share the space.", "Our own script averages the atoms' charges, and gives any maximum of the density on a bond between two like atoms of a non-metal or metalloid to those atoms.", "The values leave out spin–orbit coupling."], "caution": "Some of these results are doubtful; see the notes after them.", "structure": {"cell": {"a": 5.227, "c": 8.161}, "sites": [["Hf", "4f", "1/3", "2/3", 0.0637], ["Ni", "2a", 0, 0, 0], ["Al", "6h", 0.8333, 0.6666, 0.25]], "relaxed_in": "r²SCAN", "starting_structure": "a calculated one from the Alexandria database"}, "values": {"mean_charges_e": null}, "ground_state": {"method": "r²SCAN", "program": "our DFT code", "energy_above_hull_meV_per_atom": 18, "magnetic_order": "ferromagnetic", "kind_of_order_is_decided_in_this_method": false}, "notes_on_the_results": {"notes": ["A run for this analysis departs from the ground state's: a moment differs by 0.36 μB. So one of the two isn't converged, or they are in different states. For that reason its figures, which follow, don't count as the crystal's values.", "Bader charges, in e, as each element's mean: Hf +1.05, Ni −2.30 and Al +0.07.", "The atoms' regions have mean volumes, in Å³, of: Hf 16.4, Ni 21.5 and Al 14.1.", "The remaining notes are on the crystal's structure and ground state.", "Another structure of this formula, one from the Materials Project in space group R-3m, lies 7 meV per atom below the crystal.", "The magnetic order is undecided, since the lowest states are too close to rank with confidence. DFT often gives a metal weak moments that the real one lacks, so this one's may not be real."]}, "run_times": {"this_property": ["Our DFT code, r²SCAN single point with Bader charges, 2 runs (12 atoms, 600 k-points, spin-polarised): 54 to 75 s each on 16 vCPUs (Intel Xeon)."]}}